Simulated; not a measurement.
{"formula": "K3Ti8O17", "space_group": "Cm", "property": "effective masses", "method": {"name": "r²SCAN+U without spin–orbit coupling or phonons, as the bare bands' conductivity masses, averaged over each edge's carriers at 300 K", "program": "The DFT code and BoltzTraP2 26.3.1"}, "notes": ["A carrier's mass is the harmonic mean over directions.", "The distance to the next band is the least at one k-point, among the states within 0.1 eV of the edge.", "A density-of-states mass is that of one band with both spins which would hold as many carriers.", "The moments are held in their order, which a real crystal may have lost at 300 K. Another order, even of nearly the same energy, can halve or double a heavy mass.", "Values are capped at 50 mₑ. A heavier mass is only rough, and the interpolation's noise can make it far too light.", "These masses can depend strongly on the U, and with the same U two codes differed by a quarter in one of our tests. Real carriers in such a crystal may hop as small polarons, which are left out.", "Coordinates of k are in the reciprocal axes of the conventional cell.", "The remaining notes are on the crystal's structure and ground state.", "r²SCAN+U can choose the wrong magnetic order, or give one to a crystal that really has none.", "A U can give moments to a compound with one d electron that really has none, as it does the metal SrVO₃, and VO₂, whose ions really pair."], "caution": "Some of these results are doubtful; see the notes after them.", "values": {"electron_mass_mₑ": 3.2, "electron_masses_by_direction_mₑ": {"along b": 1.1, "along c": "over 50", "normal to the bc plane": "over 50"}, "electron_density_of_states_mass_mₑ": 5.1, "effective_density_of_conduction_states_at_300_K_per_cm3": 2.9e+20, "conduction_bottom_at": "zone-boundary point k = (1, 0, 0)", "distance_to_the_next_conduction_band_of_its_spin_eV": 0.05, "distance_to_the_conduction_bottom_of_the_other_spin_eV": 0.02, "hole_mass_mₑ": 18, "hole_masses_by_direction_mₑ": {"along a": 7.4, "along b": 37, "normal to the ab plane": "over 50"}, "hole_density_of_states_mass_mₑ": 7.4, "effective_density_of_valence_states_at_300_K_per_cm3": 5e+20, "valence_top_at": "zone-boundary point k = (0, 0, 0.5)", "distance_to_the_next_valence_band_of_its_spin_eV": 2.91, "distance_to_the_valence_top_of_the_other_spin_eV": "over 3"}, "structure": {"cell": {"a": 15.746, "b": 3.805, "c": 12.107, "beta": 94.95}, "sites": [["K", "2a", 0, 0, 0], ["K", "2a", 0.0484, 0, 0.2918], ["K", "2a", 0.1159, 0, 0.6584], ["Ti", "2a", 0.3153, 0, 0.0049], ["Ti", "2a", 0.3593, 0, 0.2588], ["Ti", "2a", 0.4067, 0, 0.5098], ["Ti", "2a", 0.4491, 0, 0.7643], ["Ti", "2a", 0.6705, 0, 0.9098], ["Ti", "2a", 0.7094, 0, 0.1603], ["Ti", "2a", 0.7547, 0, 0.4143], ["Ti", "2a", 0.8012, 0, 0.6675], ["O", "2a", 0.1973, 0, 0.9275], ["O", "2a", 0.2433, 0, 0.1622], ["O", "2a", 0.2853, 0, 0.4032], ["O", "2a", 0.3303, 0, 0.6486], ["O", "2a", 0.3849, 0, 0.8999], ["O", "2a", 0.4077, 0, 0.1291], ["O", "2a", 0.4503, 0, 0.3699], ["O", "2a", 0.4939, 0, 0.6119], ["O", "2a", 0.5541, 0, 0.8342], ["O", "2a", 0.6177, 0, 0.0677], ["O", "2a", 0.666, 0, 0.3013], ["O", "2a", 0.7093, 0, 0.5443], ["O", "2a", 0.7305, 0, 0.7694], ["O", "2a", 0.7879, 0, 0.0255], ["O", "2a", 0.8319, 0, 0.2696], ["O", "2a", 0.873, 0, 0.5095], ["O", "2a", 0.9205, 0, 0.7494]], "relaxed_in": "r²SCAN+U (U = 1.4 eV on Ti)", "starting_structure": "a calculated one from the Materials Project"}, "ground_state": {"method": "r²SCAN+U", "program": "dft", "energy_above_hull_meV_per_atom": 0, "magnetic_order": "ferromagnetic", "kind_of_order_is_decided_in_this_method": false}, "notes_on_the_results": {"notes": ["The conduction band comes within 0.02 eV of its bottom at Γ too.", "Electrons, whose edge lies at the zone-boundary point k = (1, 0, 0): 1.08 mₑ along b, 76 along c and 2400 normal to the bc plane, with a harmonic mean of 3.19. Their band comes within 0.02 eV of that edge at Γ, where the gap counts as direct. Their density-of-states mass, that of one band with both spins which would hold as many carriers as all their valleys do, is 5.07 mₑ. At the edge's own wavevector, the next band of its spin lies 0.14 eV higher. Among the states within 0.1 eV of the edge, that vertical distance falls to about 0.05 eV. The other spin's edge lies about 0.02 eV higher.", "The valence band comes within 0.02 eV of its top at Γ too.", "Holes, whose edge lies at the zone-boundary point k = (0, 0, 0.5): 7.39 mₑ along a, 37.1 along b and 320 normal to the ab plane, with a harmonic mean of 18.1. Their band comes within 0.02 eV of that edge at Γ, where the gap counts as direct. Their density-of-states mass, that of one band with both spins which would hold as many carriers as all their valleys do, is 7.35 mₑ. At the edge's own wavevector, the next band of its spin lies 3.10 eV lower. Among the states within 0.1 eV of the edge, that vertical distance falls to about 2.91 eV. The other spin's edge lies about 3.01 eV lower.", "The gap of these bands, 0.68 eV, is well under HSE06's, 1.31, but HSE06 can overstate the gaps of such compounds, so either may be the nearer.", "The remaining notes are on the crystal's structure and ground state.", "The magnetic order is undecided, since the lowest states are too close to rank with confidence."], "on_the_method": {"known_error": "We have no test on magnets or on bands as narrow as its electrons' and holes', whose masses depend strongly on the functional and the U, and whose real carriers often hop as small polarons."}}, "run_times": {"this_property": ["r²SCAN+U single point with band energies, 5 runs (28 atoms, 120 k-points, spin-polarised): from 34 s (bands at 56 k-points) to 6.9 min (bands at 320 k-points) on 16 vCPUs, summing to 16 min.", "BoltzTraP2, band interpolation and Boltzmann transport (28 atoms, 11 bands, 460 irreducible k-points): 6 s on 4 vCPUs (AMD EPYC).", "Together these used 4.2 vCPU-hours."]}}